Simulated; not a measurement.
{"series": "added X (3.7 per nm², or 1/4 for each (1×1) cell of the unreconstructed face), on bare Pt(111)", "what_changes": "the halogen X", "about": "These values are gathered from the members' own records, and the series may have further members that aren't given here. A pair of members is compared in the methods that have both. The methods disagree on it if two put it in opposite orders, each by more than any stated margin, and it's otherwise too close to tell if one is within that margin. Signs are counted likewise. A percentage is null where the mean size is within the margin. Agreement between methods doesn't show that they're right.", "quantities": [{"quantity": "the mean energy of 1/2 X₂(g) → X(surface), in eV", "methods_and_checks": ["r²SCAN+rVV10, on the lowest structures that a search on learned potentials and DFT's relaxations found. A mean or a change counts from the starting surface. RPBE and rev-vdW-DF2 are single points on the r²SCAN+rVV10 structures and lattice, and of those only rev-vdW-DF2 has dispersion. The cell keeps the untreated lattice, so a modified layer can be strained. Energies have no zero-point, thermal or spin–orbit terms, and none is a barrier. Against measurements, r²SCAN+rVV10 overbound atoms on metals by a mean 12% of their bonds (28% for halogens), where RPBE erred by 5%, and its shifts of levels were off by 38%. Both missed our marks."], "members": [{"member": "Cl", "note": "The added atoms lie on the surface, and break none of its back bonds. Its own record lists a doubt.", "r²SCAN+rVV10": -1.61, "RPBE": -0.91, "rev-vdW-DF2": -1.4}, {"member": "Br", "note": "The added atoms lie on the surface, and break none of its back bonds. Its own record lists a doubt.", "r²SCAN+rVV10": -1.68, "RPBE": -0.85, "rev-vdW-DF2": -1.45}, {"member": "I", "note": "The added atoms lie on the surface, and break none of its back bonds. Its own record lists a doubt.", "r²SCAN+rVV10": -1.93, "RPBE": -1.04, "rev-vdW-DF2": -1.7}], "agreement": {"margin": 0.03, "all methods": {"on_each_member's_sign": {"agree": 3, "disagree": 0}, "on_each_pair's_order": {"agree": 2, "disagree": 1}}, "RPBE against r²SCAN+rVV10": {"on_each_member's_sign": {"agree": 3, "disagree": 0}, "on_each_pair's_order": {"agree": 2, "disagree": 1}, "mean_difference": 0.807, "mean_absolute_difference_as_percent_of_the_mean_size": 46.4, "mean_absolute_difference_in_changes_between_members_as_percent_of_their_mean_size": 59.4}, "rev-vdW-DF2 against r²SCAN+rVV10": {"on_each_member's_sign": {"agree": 3, "disagree": 0}, "on_each_pair's_order": {"agree": 3, "disagree": 0}, "mean_difference": 0.223, "mean_absolute_difference_as_percent_of_the_mean_size": 12.8, "mean_absolute_difference_in_changes_between_members_as_percent_of_their_mean_size": 6.2}}}, {"quantity": "the change of the work function, in eV", "methods_and_checks": ["r²SCAN+rVV10, on the lowest structures that a search on learned potentials and DFT's relaxations found. A mean or a change counts from the starting surface. RPBE and rev-vdW-DF2 are single points on the r²SCAN+rVV10 structures and lattice, and of those only rev-vdW-DF2 has dispersion. The cell keeps the untreated lattice, so a modified layer can be strained. Energies have no zero-point, thermal or spin–orbit terms, and none is a barrier. Against measurements, r²SCAN+rVV10 overbound atoms on metals by a mean 12% of their bonds (28% for halogens), where RPBE erred by 5%, and its shifts of levels were off by 38%. Both missed our marks."], "members": [{"member": "Cl", "note": "Its own record lists a doubt.", "r²SCAN+rVV10": -0.17, "RPBE": -0.15, "rev-vdW-DF2": -0.26}, {"member": "Br", "note": "Its own record lists a doubt.", "r²SCAN+rVV10": -0.73, "RPBE": -0.72, "rev-vdW-DF2": -0.83}, {"member": "I", "note": "Its own record lists a doubt.", "r²SCAN+rVV10": -1.31, "RPBE": -1.26, "rev-vdW-DF2": -1.4}], "agreement": {"margin": 0.03, "all methods": {"on_each_member's_sign": {"agree": 3, "disagree": 0}, "on_each_pair's_order": {"agree": 3, "disagree": 0}}, "RPBE against r²SCAN+rVV10": {"on_each_member's_sign": {"agree": 3, "disagree": 0}, "on_each_pair's_order": {"agree": 3, "disagree": 0}, "mean_difference": 0.0267, "mean_absolute_difference_as_percent_of_the_mean_size": 3.6, "mean_absolute_difference_in_changes_between_members_as_percent_of_their_mean_size": 3.5}, "rev-vdW-DF2 against r²SCAN+rVV10": {"on_each_member's_sign": {"agree": 3, "disagree": 0}, "on_each_pair's_order": {"agree": 3, "disagree": 0}, "mean_difference": -0.0933, "mean_absolute_difference_as_percent_of_the_mean_size": 12.7, "mean_absolute_difference_in_changes_between_members_as_percent_of_their_mean_size": 0.9}}}, {"quantity": "the energy to take off Pt(g), in eV", "methods_and_checks": ["r²SCAN+rVV10. Each value is one local removal from the lowest structure that a search found, with ligands from within 5 Å. What stays behind was only relaxed, so a value is an upper bound, and can jump by several eV between members with the atom that was within reach and how well its hole heals. All the methods share those structures, so their agreement doesn't make such a jump a trend in etching. None has been checked against a measurement. RPBE and rev-vdW-DF2 are single points on the r²SCAN+rVV10 structures and lattice, and of those only rev-vdW-DF2 has dispersion. The cell keeps the untreated lattice, so a modified layer can be strained. Energies have no zero-point, thermal or spin–orbit terms, and none is a barrier."], "members": [{"member": "Cl", "note": "Bonds cut: 9 Pt–Pt and 1 Pt–Cl. Its own record lists a doubt.", "r²SCAN+rVV10": 6.58, "RPBE": 5.21, "rev-vdW-DF2": 6.38}, {"member": "Br", "note": "Bonds cut: 9 Pt–Pt and 1 Pt–Br. Its own record lists a doubt.", "r²SCAN+rVV10": 6.46, "RPBE": 4.86, "rev-vdW-DF2": 6.2}, {"member": "I", "note": "Bonds cut: 9 Pt–Pt and 1 Pt–I. Its own record lists a doubt.", "r²SCAN+rVV10": 6.79, "RPBE": 5.29, "rev-vdW-DF2": 6.55}], "agreement": {"margin": 0.03, "all methods": {"on_each_member's_sign": {"agree": 3, "disagree": 0}, "on_each_pair's_order": {"agree": 3, "disagree": 0}}, "RPBE against r²SCAN+rVV10": {"on_each_member's_sign": {"agree": 3, "disagree": 0}, "on_each_pair's_order": {"agree": 3, "disagree": 0}, "mean_difference": -1.49, "mean_absolute_difference_as_percent_of_the_mean_size": 22.5, "mean_absolute_difference_in_changes_between_members_as_percent_of_their_mean_size": 69.7}, "rev-vdW-DF2 against r²SCAN+rVV10": {"on_each_member's_sign": {"agree": 3, "disagree": 0}, "on_each_pair's_order": {"agree": 3, "disagree": 0}, "mean_difference": -0.233, "mean_absolute_difference_as_percent_of_the_mean_size": 3.5, "mean_absolute_difference_in_changes_between_members_as_percent_of_their_mean_size": 18.2}}}, {"quantity": "the energy to take off PtX₂(g), in eV", "methods_and_checks": ["r²SCAN+rVV10. Each value is one local removal from the lowest structure that a search found, with ligands from within 5 Å. What stays behind was only relaxed, so a value is an upper bound, and can jump by several eV between members with the atom that was within reach and how well its hole heals. All the methods share those structures, so their agreement doesn't make such a jump a trend in etching. None has been checked against a measurement. RPBE and rev-vdW-DF2 are single points on the r²SCAN+rVV10 structures and lattice, and of those only rev-vdW-DF2 has dispersion. The cell keeps the untreated lattice, so a modified layer can be strained. Energies have no zero-point, thermal or spin–orbit terms, and none is a barrier."], "members": [{"member": "Cl", "note": "Bonds cut: 9 Pt–Pt and 4 Pt–Cl. It had none of its 2 ligands, and took 2 from other atoms. With the rest in its lowest known form it would be 4.91 eV in r²SCAN+rVV10, by a run with a doubt. Its own record lists a doubt.", "r²SCAN+rVV10": 5.19, "RPBE": 2.99, "rev-vdW-DF2": 4.73}, {"member": "Br", "note": "Bonds cut: 9 Pt–Pt and 5 Pt–Br. It had 1 of its 2 ligands, and took 1 from other atoms. With the rest in its lowest known form it would be 5.54 eV in r²SCAN+rVV10, by a run with a doubt. Its own record lists a doubt.", "r²SCAN+rVV10": 5.87, "RPBE": 3.24, "rev-vdW-DF2": 5.29}, {"member": "I", "note": "Bonds cut: 9 Pt–Pt and 6 Pt–I. It had none of its 2 ligands, and took 2 from other atoms. Its own record lists a doubt.", "r²SCAN+rVV10": 6.59, "RPBE": 3.81, "rev-vdW-DF2": 5.95}], "agreement": {"margin": 0.03, "all methods": {"on_each_member's_sign": {"agree": 3, "disagree": 0}, "on_each_pair's_order": {"agree": 3, "disagree": 0}}, "RPBE against r²SCAN+rVV10": {"on_each_member's_sign": {"agree": 3, "disagree": 0}, "on_each_pair's_order": {"agree": 3, "disagree": 0}, "mean_difference": -2.54, "mean_absolute_difference_as_percent_of_the_mean_size": 43.1, "mean_absolute_difference_in_changes_between_members_as_percent_of_their_mean_size": 41.4}, "rev-vdW-DF2 against r²SCAN+rVV10": {"on_each_member's_sign": {"agree": 3, "disagree": 0}, "on_each_pair's_order": {"agree": 3, "disagree": 0}, "mean_difference": -0.56, "mean_absolute_difference_as_percent_of_the_mean_size": 9.5, "mean_absolute_difference_in_changes_between_members_as_percent_of_their_mean_size": 12.9}}}]}